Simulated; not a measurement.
{"material": "amorphous SiO₂/largely crystalline HfO₂ with an oxide layer of 75% Y and 25% Mo", "family": "dipole layers between amorphous silica and largely crystalline hafnia", "design": {"dopant": "Y", "codopant": "Mo", "share": 25}, "added_cations_1e14_per_cm2": {"Mo": 1.81, "Y": 5.44}, "method": "Learned potentials made this structure. NEP89 quenched the two films, and PET-MAD relaxed them, and then, with every mass set to 25 u, melted the middle of the stack at 5000 K, held it at 3200 K for 4.5 ps, cooled it to 1400 K in 9 ps and then to 100 K, and relaxed it. r²SCAN at 500 eV (PAW, Γ point, dipole correction) then relaxed it for up to 12 steps, towards 0.12 eV/Å. Atoms tagged 0 stayed where the potentials put them, and those tagged 2 moved as one body. The undoped stacks' and crystalline oxides' values were calculated beforehand in the DFT code, with the same PAW files. A threshold shift is the vacuum step of a blank, which is the same stack with a layer of HfO₂, less this stack's.", "check_against_measurements": "This method missed its check: for six elements, differences between mean shifts were 0.32 V off, where 0.25 was allowed and predicting no change gives 0.44. That supports a large change's direction, and not its size. The other quantities are unchecked. No measured shift was compared for Mo. Measured with Y alone, in other stacks: −0.14 V for 0.1 nm of its oxide, and −0.22 V for 0.7 nm (Zheng et al., IEEE Transactions on Electron Devices, 2022).", "limits": "There is no silicon channel, gate metal or fixed charge, and the layer was put at the interface by hand. The potentials have no explicit long-range electrostatics. PET-MAD's energies favour large dipoles more than r²SCAN's do, so it probably exaggerates differences between layers. The slab's free faces can set its gap. The melt's height is fixed by an assumed volume for each oxide, which the added thickness mostly repeats.", "note": "This is one small glass. Its step scatters from glass to glass by 0.6 to 1.2 V, depending on the layer, so only the mean of many is a prediction. A state's shares are as the DFT code divides it among the atoms, and another division would give other shares.", "zero_of_the_shifts": "The blank only adds HfO₂ to HfO₂, which should shift nothing, yet its vacuum step lies 0.26 ± 0.05 V from that of the stack with no layer, for an unknown cause. So the zero of these shifts is unsure by about that much, and those from the blank were mostly more negative than the measured ones.", "threshold_shift_of_all_cells_V": {"mean": -0.419, "standard_error": 0.08, "cells": 128, "mean_from_the_stack_with_no_layer": -0.154}, "r2SCAN": {"vacuum_step_hafnia_less_silica_eV": -1.31, "slab_gap_eV": 2.948, "highest_filled_state_shares": {"O": 0.95, "Si": 0.0, "Hf": 0.05, "Mo": 0.0, "Y": 0.0}, "lowest_empty_state_shares": {"O": 0.38, "Si": 0.01, "Hf": 0.0, "Mo": 0.58, "Y": 0.02}, "threshold_shift_V": -0.249, "largest_force_left_eV_per_angstrom": 0.118, "dopants": {"Mo": {"effective_coordination_number": 3.97, "oxygen_bond_angstrom": 1.776, "share_of_its_oxygens_on_Si": 0.33, "share_of_its_oxygens_on_Hf": 0.22}, "Y": {"effective_coordination_number": 5.37, "oxygen_bond_angstrom": 2.279, "share_of_its_oxygens_on_Si": 0.69, "share_of_its_oxygens_on_Hf": 0.31}}, "Si_O_Si_bridges": 39, "oxygens_on_one_Si": 19, "O_O_bonds": 0}, "structure_from_the_learned_potentials": {"cell_angstrom": [10.5, 10.5, 30.0], "elements": "O O Si O O O O Si Si O O Si O O O Si O O Si Si Si O O Si O O O Si O O Si Si O O O O O Si Si O O O Si Si O O Si O O Si O O O O O O O O O Si O Si Si O O O O Si Si O O Si O Hf O Hf O Hf Hf O O Hf Hf O O O O Hf O O O O O O O Hf O Hf O Hf O Hf O O Hf O O Hf O O O Hf O Hf O O O O O Hf O O O Hf O O O O Hf Hf O Hf Hf Hf O O O Hf O O O O O Hf Mo O O Y O O O O Y O Y Y Y Mo O O O O Y O O O O", "tags": "01110100010100111001001000001100110001001010111011101010000110101111011111221112112122221122211211111212211122222222111112111212122112122221122211111111111111111111111", "positions_angstrom": [[2.293, 9.936, 7.361], [7.672, 0.519, 10.315], [4.215, 7.535, 11.652], [10.23, 8.799, 17.083], [10.026, 10.475, 7.566], [1.231, 4.111, 15.966], [7.614, 9.796, 6.257], [3.198, 8.731, 6.766], [0.568, 2.601, 8.834], [0.801, 5.644, 13.708], [9.346, 1.275, 5.469], [4.479, 1.056, 11.936], [1.461, 1.271, 8.842], [9.196, 4.045, 5.6], [6.205, 4.637, 12.805], [5.23, 5.406, 9.458], [3.737, 6.925, 13.085], [6.15, 9.936, 8.413], [1.002, 10.329, 8.26], [6.239, 3.564, 11.59], [3.392, 6.002, 7.642], [3.493, 7.612, 7.919], [8.232, 5.832, 11.489], [0.441, 7.893, 5.966], [5.853, 1.203, 6.451], [0.282, 7.858, 7.608], [1.754, 5.787, 7.709], [6.083, 5.442, 6.908], [9.736, 1.358, 12.016], [4.968, 0.35, 10.557], [0.398, 6.431, 8.418], [9.341, 2.633, 6.39], [6.116, 4.272, 10.159], [2.584, 3.816, 13.519], [2.081, 8.043, 5.694], [0.166, 2.857, 7.292], [4.703, 9.292, 6.284], [1.219, 4.177, 14.32], [6.062, 10.117, 6.796], [10.09, 9.16, 5.385], [3.067, 6.172, 15.624], [6.029, 2.026, 8.912], [1.167, 9.582, 17.367], [9.2, 10.286, 6.161], [0.933, 9.419, 9.671], [1.251, 3.53, 9.941], [1.336, 8.155, 10.609], [9.614, 5.577, 7.822], [7.674, 2.731, 11.664], [0.412, 7.194, 13.466], [6.685, 6.981, 13.81], [6.267, 6.156, 8.351], [2.935, 8.191, 10.876], [4.55, 5.86, 6.441], [1.256, 0.534, 16.691], [10.116, 6.56, 5.454], [7.469, 5.895, 6.135], [5.995, 3.833, 6.912], [8.076, 2.392, 7.369], [6.214, 0.546, 9.578], [5.37, 0.386, 13.129], [9.087, 5.544, 6.246], [8.712, 1.674, 10.797], [3.85, 4.76, 8.612], [0.679, 7.998, 12.09], [0.96, 9.799, 18.985], [4.746, 6.4, 10.619], [6.22, 7.477, 15.527], [6.465, 2.39, 7.394], [9.579, 2.249, 9.583], [0.707, 6.784, 9.938], [6.085, 9.404, 13.224], [5.751, 6.485, 19.519], [8.123, 0.717, 20.452], [4.561, 0.622, 22.606], [8.053, 1.884, 24.185], [8.116, 5.011, 18.684], [1.008, 0.658, 20.496], [9.634, 8.666, 19.125], [6.299, 3.035, 24.614], [7.681, 2.269, 19.196], [4.547, 0.322, 20.44], [9.799, 4.469, 23.082], [9.765, 4.834, 20.853], [4.56, 5.872, 22.6], [9.806, 0.593, 24.559], [1.049, 0.627, 22.601], [4.555, 7.131, 24.182], [4.978, 2.794, 14.875], [8.405, 10.322, 18.631], [9.808, 8.284, 24.612], [8.056, 8.6, 22.798], [4.557, 8.598, 22.793], [9.824, 1.965, 20.635], [0.356, 7.065, 19.251], [4.553, 1.884, 24.185], [7.632, 7.939, 16.124], [4.384, 7.574, 18.54], [6.342, 4.399, 20.994], [9.421, 3.451, 19.316], [0.938, 8.155, 14.653], [1.05, 1.884, 24.183], [4.598, 2.194, 19.977], [1.05, 3.351, 22.792], [1.052, 7.135, 24.178], [0.744, 4.384, 18.653], [4.444, 9.417, 19.074], [6.727, 4.623, 17.204], [6.309, 0.594, 24.556], [4.552, 3.346, 22.79], [2.802, 5.842, 24.544], [9.805, 9.721, 23.085], [8.048, 5.877, 22.601], [2.801, 4.465, 23.079], [8.05, 3.35, 22.794], [1.044, 5.875, 22.598], [5.032, 7.759, 16.711], [2.332, 8.474, 17.11], [6.403, 10.244, 20.947], [7.996, 1.331, 17.214], [2.729, 10.198, 21.033], [2.803, 8.282, 24.61], [5.985, 0.859, 16.843], [4.617, 4.133, 20.019], [2.854, 6.254, 18.895], [6.303, 5.842, 24.558], [9.767, 9.881, 20.886], [6.303, 8.284, 24.615], [1.338, 2.438, 17.389], [6.308, 9.717, 23.087], [8.061, 0.626, 22.603], [1.18, 5.577, 20.274], [7.542, 6.0, 20.393], [6.301, 4.469, 23.084], [9.817, 2.349, 17.642], [9.8, 3.036, 24.612], [2.803, 0.592, 24.552], [8.054, 7.132, 24.186], [2.802, 3.033, 24.61], [4.961, 2.621, 11.839], [1.732, 1.959, 19.252], [1.055, 8.601, 22.788], [9.799, 5.843, 24.554], [2.806, 9.717, 23.085], [4.533, 1.489, 15.965], [0.246, 2.988, 13.785], [5.105, 4.176, 18.101], [1.39, 2.441, 11.856], [2.812, 4.52, 20.924], [5.441, 8.748, 14.621], [2.904, 1.005, 12.113], [7.647, 9.624, 13.426], [4.334, 5.003, 14.176], [6.047, 5.76, 15.737], [9.069, 9.046, 15.025], [8.72, 2.229, 13.872], [3.244, 8.297, 15.042], [7.925, 5.851, 13.153], [5.43, 8.575, 11.959], [3.376, 2.288, 17.048], [3.629, 0.178, 15.262], [9.283, 7.167, 13.685], [1.544, 6.189, 17.106], [8.167, 7.767, 20.017], [8.8, 0.727, 15.499], [7.503, 3.093, 16.331], [8.532, 4.453, 14.05]]}, "structure_after_r2SCAN": {"cell_angstrom": [10.5, 10.5, 30.0], "elements": "O O Si O O O O Si Si O O Si O O O Si O O Si Si Si O O Si O O O Si O O Si Si O O O O O Si Si O O O Si Si O O Si O O Si O O O O O O O O O Si O Si Si O O O O Si Si O O Si O Hf O Hf O Hf Hf O O Hf Hf O O O O Hf O O O O O O O Hf O Hf O Hf O Hf O O Hf O O Hf O O O Hf O Hf O O O O O Hf O O O Hf O O O O Hf Hf O Hf Hf Hf O O O Hf O O O O O Hf Mo O O Y O O O O Y O Y Y Y Mo O O O O Y O O O O", "tags": "01110100010100111001001000001100110001001010111011101010000110101111011111221112112122221122211211111212211122222222111112111212122112122221122211111111111111111111111", "positions_angstrom": [[2.293, 9.936, 7.361], [7.615, 0.529, 10.351], [4.182, 7.6, 11.567], [10.063, 9.002, 16.95], [10.026, 10.475, 7.566], [1.099, 4.303, 15.876], [7.614, 9.796, 6.257], [3.198, 8.731, 6.766], [0.568, 2.601, 8.834], [0.69, 5.757, 13.601], [9.346, 1.275, 5.469], [4.396, 1.146, 11.845], [1.461, 1.271, 8.842], [9.196, 4.045, 5.6], [6.158, 4.693, 12.776], [5.222, 5.423, 9.446], [3.679, 7.052, 13.011], [6.15, 9.936, 8.413], [1.002, 10.329, 8.26], [6.194, 3.617, 11.564], [3.392, 6.002, 7.642], [3.493, 7.612, 7.919], [8.122, 5.945, 11.378], [0.441, 7.893, 5.966], [5.853, 1.203, 6.451], [0.282, 7.858, 7.608], [1.754, 5.787, 7.709], [6.083, 5.442, 6.908], [9.659, 1.402, 12.056], [4.874, 0.402, 10.484], [0.398, 6.431, 8.418], [9.341, 2.633, 6.39], [6.124, 4.3, 10.124], [2.475, 3.949, 13.436], [2.081, 8.043, 5.694], [0.166, 2.857, 7.292], [4.703, 9.292, 6.284], [1.114, 4.314, 14.237], [6.062, 10.117, 6.796], [10.09, 9.16, 5.385], [2.937, 6.334, 15.538], [6.029, 2.026, 8.912], [0.992, 9.788, 17.243], [9.2, 10.286, 6.161], [0.881, 9.433, 9.65], [1.218, 3.574, 9.916], [1.31, 8.18, 10.57], [9.614, 5.577, 7.822], [7.623, 2.777, 11.637], [0.313, 7.309, 13.404], [6.604, 7.12, 13.699], [6.267, 6.156, 8.351], [2.912, 8.227, 10.769], [4.55, 5.86, 6.441], [1.069, 0.728, 16.535], [10.116, 6.56, 5.454], [7.469, 5.895, 6.135], [5.995, 3.833, 6.912], [8.076, 2.392, 7.369], [6.178, 0.551, 9.574], [5.296, 0.485, 13.03], [9.087, 5.544, 6.246], [8.667, 1.684, 10.807], [3.85, 4.76, 8.612], [0.677, 8.117, 12.059], [0.737, 10.054, 18.844], [4.73, 6.416, 10.604], [6.096, 7.652, 15.42], [6.465, 2.39, 7.394], [9.581, 2.219, 9.603], [0.684, 6.789, 9.944], [6.008, 9.507, 13.097], [5.521, 6.721, 19.329], [7.865, 0.979, 20.297], [4.284, 0.936, 22.453], [7.776, 2.198, 24.032], [7.897, 5.234, 18.522], [0.751, 0.918, 20.349], [9.407, 8.915, 18.98], [6.022, 3.349, 24.461], [7.449, 2.515, 19.024], [4.277, 0.646, 20.285], [9.522, 4.784, 22.929], [9.487, 5.103, 20.694], [4.283, 6.186, 22.447], [9.529, 0.908, 24.406], [0.773, 0.942, 22.448], [4.278, 7.446, 24.029], [4.79, 2.936, 14.763], [8.173, 10.551, 18.491], [9.532, 8.599, 24.459], [7.779, 8.914, 22.646], [4.281, 8.913, 22.64], [9.572, 2.224, 20.482], [0.168, 7.332, 19.095], [4.277, 2.198, 24.032], [7.522, 8.093, 16.004], [4.156, 7.851, 18.387], [6.068, 4.696, 20.838], [9.205, 3.69, 19.154], [0.819, 8.227, 14.629], [0.774, 2.199, 24.03], [4.33, 2.537, 19.876], [0.773, 3.666, 22.639], [0.775, 7.449, 24.026], [0.506, 4.632, 18.514], [4.207, 9.69, 18.947], [6.516, 4.806, 17.082], [6.033, 0.908, 24.403], [4.276, 3.66, 22.637], [2.526, 6.156, 24.391], [9.529, 10.036, 22.932], [7.772, 6.192, 22.448], [2.525, 4.779, 22.926], [7.774, 3.665, 22.641], [0.768, 6.189, 22.446], [4.897, 7.981, 16.589], [2.184, 8.692, 17.016], [6.128, 10.562, 20.793], [7.788, 1.531, 17.074], [2.474, 10.494, 20.885], [2.526, 8.596, 24.457], [5.789, 1.029, 16.729], [4.346, 4.487, 19.841], [2.678, 6.451, 18.76], [6.027, 6.156, 24.405], [9.513, 10.143, 20.733], [6.026, 8.598, 24.462], [1.135, 2.626, 17.248], [6.032, 10.032, 22.934], [7.784, 0.941, 22.45], [0.925, 5.832, 20.13], [7.323, 6.232, 20.233], [6.025, 4.783, 22.931], [9.618, 2.545, 17.493], [9.524, 3.35, 24.459], [2.526, 0.907, 24.399], [7.778, 7.446, 24.033], [2.525, 3.348, 24.457], [4.889, 2.703, 11.762], [1.508, 2.212, 19.12], [0.778, 8.916, 22.635], [9.523, 6.158, 24.401], [2.529, 10.032, 22.932], [4.337, 1.621, 15.835], [0.16, 3.096, 13.755], [4.879, 4.363, 17.93], [1.296, 2.508, 11.835], [2.542, 4.796, 20.79], [5.336, 8.882, 14.487], [2.826, 1.093, 12.047], [7.566, 9.714, 13.287], [4.215, 5.145, 14.102], [5.868, 5.957, 15.622], [8.959, 9.213, 14.906], [8.617, 2.414, 13.827], [3.134, 8.447, 14.935], [7.831, 5.982, 13.043], [5.381, 8.664, 11.833], [3.177, 2.403, 16.917], [3.456, 0.303, 15.11], [9.185, 7.315, 13.552], [1.359, 6.407, 16.973], [7.95, 7.997, 19.86], [8.598, 0.875, 15.39], [7.302, 3.291, 16.176], [8.516, 4.644, 13.974]]}, "run_times": ["melt and quench of 2 cells with the learned potential PET-MAD, 64 runs (167 atoms): 3,238 to 5,527 s each on 4 vCPUs (AMD EPYC, Intel Xeon).", "r²SCAN relaxation, 128 runs (167 atoms): 131 to 953 s each on 16 vCPUs (AMD EPYC, Intel Xeon).", "HSE06 single point, 4 runs (167 atoms): 482 to 805 s each on 16 vCPUs (AMD EPYC, Intel Xeon)."]}